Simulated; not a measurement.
{"formula": "Ba2Zn3In4Al", "space_group": "P-4m2", "property": "orbital make-up of the electronic states", "method": {"name": "r²SCAN, with Löwdin's projections of the states", "program": "our DFT code", "known_error": "In our tests on 61 crystals, our DFT code and VASP agreed within 0.05 eV on a centre and 1 point on a share nine times in ten, but another choice of orbitals often changes a share by 10 to 60% of itself, and typically moves a centre by 0.1 eV, or by 0.3 for an early metal's d and 0.7 for a metal's p."}, "notes": ["Our DFT code projects the states on free atoms' orbitals, made orthogonal by Löwdin's method, and our own script averages over energy, so counts and shares are approximate.", "A shell's centre is the mean energy of the middle 80% of its filled states, over all its element's atoms, and its marks are the means around their 10% and 90% points. Its count includes its share of the bonds, so a formally empty shell has one too.", "In our tests against measurement (in arXiv:1505.05245 and arXiv:2007.11150), r²SCAN put the d states of Zn and Cd 1.6 to 3.2 eV too high.", "Energies are from the Fermi level, and states are counted down to −17 eV. A shell may have gaps between its marks, so its centre is a mean and needn't be a level. Weight in a distant band can pull a mark far out, and the centre too.", "Densities of states are of both spins, and are converged to about 5%, except beside narrow peaks and in dips. Those at the Fermi level are averaged over about 0.1 eV, so beside a steep edge they take in its tail.", "The rest of the states lies in shells that aren't named, such as most elements' outer s, or in no orbital, as between the atoms. Most metals' empty p shells aren't projected on, so their neighbours' counts and shares take in part of that weight.", "The empty d shell of Ba is projected on for the shares, and not for the counts.", "The d shell of Ba is wide enough to take in part of the neighbours' states, so its weight at the Fermi level can be too high.", "These states are calculated without spin–orbit coupling, which would split Ba 5p and In 5p."], "structure": {"cell": {"a": 4.67, "c": 11.765}, "sites": [["Ba", "2g", 0, 0.5, 0.247], ["Zn", "1a", 0, 0, 0], ["Zn", "2g", 0, 0.5, 0.636], ["In", "1c", 0.5, 0.5, 0.5], ["In", "1d", 0, 0, 0.5], ["In", "2g", 0, 0.5, 0.8686], ["Al", "1b", 0.5, 0.5, 0]], "relaxed_in": "r²SCAN", "starting_structure": "a calculated one from the Alexandria database"}, "values": {"filled_shells": {"Ba 5p": {"electrons_per_atom": 6.0, "centre_eV": -13.63, "lower_mark_eV": -13.8, "upper_mark_eV": -13.1}, "Zn 3d": {"electrons_per_atom": 10.0, "centre_eV": -7.36, "lower_mark_eV": -7.5, "upper_mark_eV": -7.2}, "In 5s": {"electrons_per_atom": 1.4, "centre_eV": -5.45, "lower_mark_eV": -8.1, "upper_mark_eV": -2.0}, "In 5p": {"electrons_per_atom": 2.8, "centre_eV": -2.3, "lower_mark_eV": -6.7, "upper_mark_eV": -0.4}, "Al 3p": {"electrons_per_atom": 2.4, "centre_eV": -2.98, "lower_mark_eV": -7.5, "upper_mark_eV": -0.7}}, "states_at_the_fermi_level_per_eV_per_atom": 0.35, "mean_states_per_eV_per_atom_in_ranges_from_the_fermi_level": {"−1.5 to 0 eV": 0.51, "−0.3 to 0 eV": 0.4, "0 to 0.3 eV": 0.36, "0 to 1.5 eV": 0.27}, "shares_at_the_fermi_level_percent": {"In 5p": 50, "Ba 5d": 26, "Al 3p": 6, "In 5s": 4, "Zn 3d": 1, "the rest": 13}, "states_at_the_fermi_level_per_eV_per_atom_of_its_element": {"Ba 5d": 0.46, "Zn 3d": 0.009, "In 5s": 0.037, "In 5p": 0.43, "Al 3p": 0.21}}, "ground_state": {"method": "r²SCAN", "program": "our DFT code", "energy_above_hull_meV_per_atom": 33, "magnetic_order": "none"}, "notes_on_the_results": {"notes": ["Within 1.5 eV of the Fermi level the density of states, per eV and atom and averaged over about 0.1 eV, is highest (0.67) at −0.90 eV. It stays above half of that from −2.08 to +0.33 eV, which reaches beyond those 1.5 eV. Within 1.5 eV of the Fermi level it is lowest (0.20) at +1.10 eV."]}, "run_times": {"this_property": ["Our DFT code, r²SCAN single point with density of states, 2 runs (10 atoms, 192 k-points, 1,176-point k-mesh for the density of states): 38 s each on 16 vCPUs (AMD EPYC).", "Of these, the runs added for the analysis of the shells (methods run: r²SCAN) used 10 vCPU-minutes.", "Of these, the runs added for the analysis of the Fermi level (methods run: r²SCAN) used 10 vCPU-minutes.", "A calculation may also rest on runs that weren't added for it."]}}